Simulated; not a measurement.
{"formula": "InAlP2", "space_group": "I-42d", "property": "core-level binding energy in X-ray photoemission", "of": {"line": "P 2p3/2"}, "method": {"name": "HSE06 without the valence electrons' spin–orbit coupling, with a core electron taken out of one atom in a supercell of 64 atoms, and the valence electrons relaxed (ΔSCF)", "program": "dft", "known_error": "In our tests without moments, this calculation in HSE06 missed 25 measured lines of B to Ti by 0.45 eV on average, mostly on the low side."}, "notes": ["The hole leaves the supercell charged. The DFT code adds 0.22 eV for its periodic images, with the electrons' permittivity of 8.2 to 8.4 that it gives in r²SCAN.", "Counted from the valence band's top, an energy tells as much of that top as of the atom's charge, and a spectrum that is counted from the Fermi level would lie higher.", "The energies are the calculation's own, with no measured line to set their scale. In the supercell, the DFT code's search for a lower state of the electrons was off. Satellites, vibrations and surfaces are left out.", "The remaining notes are on the crystal's structure and ground state.", "The gap in r²SCAN is typically 20 to 30% too narrow, by our tests."], "structure": {"cell": {"a": 5.691, "c": 11.327}, "sites": [["In", "4a", 0, 0, 0], ["Al", "4b", 0, 0, 0.5], ["P", "8d", 0.2773, 0.25, 0.125]], "relaxed_in": "r²SCAN", "starting_structure": "a calculated one from the Alexandria database"}, "values": {"binding_energy_from_the_valence_band_top_eV": 127.48, "counted_from": "the valence band's top"}, "ground_state": {"method": "r²SCAN", "program": "dft", "energy_above_hull_meV_per_atom": 0, "magnetic_order": "none"}, "notes_on_the_results": {"notes": ["The same calculation in plain r²SCAN gives 129.54 eV. Part of that difference is the core's own, and alike in all of the element's crystals."]}, "run_times": {"this_property": ["HSE06 single point (8 atoms, 72 k-points): 17 s on 16 vCPUs (AMD EPYC).", "r²SCAN DFPT permittivity and Born charges with their ground state (8 atoms, 5×5×5 k-mesh, 7×7×7 k-mesh for the density and further k-points of its own for the field's response): 20 s on 16 vCPUs (AMD EPYC).", "pydefect, image-charge correction: 2 s on 4 vCPUs (Intel Xeon).", "HSE06 ΔSCF core-level binding energy from a ground state and a spin-polarised core-hole run (64 atoms, 9 k-points): 37 min on 32 vCPUs (Intel Xeon).", "r²SCAN single point (8 atoms, 72 k-points): 6 s on 4 vCPUs (AMD EPYC).", "r²SCAN ΔSCF core-level binding energy from a ground state and a spin-polarised core-hole run (64 atoms, 9 k-points): 92 s on 16 vCPUs (AMD EPYC).", "Together these used 20 vCPU-hours."]}}